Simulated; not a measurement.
{"formula": "Hf2Pt9Bi", "space_group": "P4/mmm", "property": "electric field gradients and quadrupole couplings", "method": {"name": "r²SCAN", "program": "dft", "known_error": "These runs use's own PAW data, which differ from the ground state's."}, "notes": ["Spin–orbit coupling is left out, which can move the gradients at and beside Hf, Pt and Bi. In our tests it moved some heavy elements' by next to nothing, and Bi's in Bi₂Se₃ by over half.", "At Hf, Pt1, Pt2, Pt3 and Pt4, a coarser mesh of k-points may change the gradient by up to a quarter, or by 0.04 × 10²¹ V/m² where it is small."], "caution": "Some of these results are doubtful; see the notes after them.", "structure": {"cell": {"a": 4.042, "c": 12.223}, "sites": [["Hf", "2g", 0, 0, 0.3373], ["Pt", "1c", 0.5, 0.5, 0], ["Pt", "2e", 0, 0.5, 0.5], ["Pt", "2h", 0.5, 0.5, 0.3378], ["Pt", "4i", 0, 0.5, 0.1797], ["Bi", "1a", 0, 0, 0]], "relaxed_in": "r²SCAN", "starting_structure": "a calculated one from the Alexandria database"}, "values": {"sites": {"Hf": {"Vzz_1e21_V_per_m2": -1.68, "asymmetry": 0.0, "isotope": "177Hf", "quadrupole_coupling_size_MHz": 137, "highest_NQR_line_MHz": 29.3}, "Pt1": {"Vzz_1e21_V_per_m2": -13.4, "asymmetry": 0.0}, "Pt2": {"Vzz_1e21_V_per_m2": -10.4, "asymmetry": 0.17}, "Pt3": {"Vzz_1e21_V_per_m2": -9.43, "asymmetry": 0.0}, "Pt4": {"Vzz_1e21_V_per_m2": -15.2, "asymmetry": 0.08}, "Bi": {"Vzz_1e21_V_per_m2": 19.9, "asymmetry": 0.0, "Vzz_axis": "along c", "isotope": "209Bi", "quadrupole_coupling_size_MHz": 203, "highest_NQR_line_MHz": 33.8}}}, "ground_state": {"method": "r²SCAN", "program": "dft", "energy_above_hull_meV_per_atom": 68, "magnetic_order": "none"}, "notes_on_the_results": {"notes": ["The gradients are for atoms at rest. Vzz is the tensor's principal value of largest size. A coupling is the size of eQVzz/h, for the isotope's tabulated quadrupole moment Q (Stone, IAEA, INDC(NDS)-0833, 2021, and for Bi arXiv:2503.19488). A site's number counts its element's sites in the structure's order.", "At Bi, a coarser mesh of k-points changes the gradient by 7%.", "By Löwdin's projections in the DFT code, Bi's p orbital along the axis of Vzz holds 1.00 electrons, and the two across it 1.05 each on average. These counts move charge from anions to cations, so they compare only between sites with like neighbours, and to about 0.03 electron. In our tests an imbalance of under 0.2 electron followed the gradient poorly.", "The gradient at Pt1, Pt2, Pt3 and Pt4 is what is left of large parts that cancel.", "We haven't compared a gradient at Pt1, Pt2, Pt3 and Pt4 with measurement, so the known error doesn't cover it."]}, "run_times": {"this_property": ["r²SCAN single point with electric field gradients (12 atoms, 968 k-points): 72 s on 4 vCPUs (Intel Xeon).", "r²SCAN single point with electric field gradients on a coarser k-mesh as a check (12 atoms, 432 k-points): 32 s on 4 vCPUs (Intel Xeon).", "r²SCAN single point (12 atoms, 432 k-points): 88 s on 4 vCPUs (Intel Xeon).", "Together these used 13 vCPU-minutes."]}}